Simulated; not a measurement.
{"formula": "Au4GaSn", "space_group": "Cmc2_1", "property": "Mössbauer parameters", "of": {"nucleus": "119Sn"}, "method": {"name": "r²SCAN", "program": "dft", "known_error": "In our tests its isomer shifts missed 27 measured ones by 0.12 mm/s on average, and its splittings were typically a quarter off, and too large for tin(II)."}, "notes": ["The parameters are for atoms at rest. Velocities are for the γ ray of 23.87 keV. The splitting has the sign of eQVzz, for the excited level's tabulated quadrupole moment Q of −132 mb (Stone, IAEA, INDC(NDS)-0833, 2021).", "The isomer shift is against CaSnO₃ or SnO₂, from the density at the nucleus by a straight line that is fitted to the measured shifts of 27 sites. How well it ranks similar crystals hasn't been tested.", "Spin–orbit coupling is left out, which can move the gradients at and beside Au and Sn. In our tests it moved some heavy elements' by next to nothing, and Bi's in Bi₂Se₃ by over half."], "values": {"sites": {"Sn": {"isomer_shift_mm_per_s": 2.56, "quadrupole_splitting_mm_per_s": 0.62, "Vzz_1e21_V_per_m2": -7.4, "asymmetry": 0.31, "Vzz_axis": "at 27° to its shortest bond (to Au)"}}}, "structure": {"cell": {"a": 3.54, "b": 20.244, "c": 6.516}, "sites": [["Au", "4a", 0, 0.0655, 0], ["Au", "4a", 0, 0.1837, 0.4146], ["Au", "4a", 0, 0.3231, 0.57], ["Au", "4a", 0, 0.387, 0.1761], ["Ga", "4a", 0, 0.2181, 0.8031], ["Sn", "4a", 0, 0.4647, 0.8276]], "relaxed_in": "r²SCAN", "starting_structure": "a calculated one, made by putting other elements into a structure from the Materials Project or the Crystallography Open Database and relaxing it with the learned potential PET-OMat"}, "ground_state": {"method": "r²SCAN", "program": "dft", "energy_above_hull_meV_per_atom": 53, "magnetic_order": "none"}, "notes_on_the_results": {"notes": ["By Löwdin's projections, Sn's valence shell holds 1.72 s and 2.62 p electrons, of which the p orbital along the axis of Vzz holds 0.89 electrons, and the two across it 0.86 each on average. These counts move charge from anions to cations, so they compare only between sites with like neighbours, and to about 0.03 electron. In our tests an imbalance of under 0.2 electron followed the gradient poorly. In a few test crystals an s electron was worth about +3.6 mm/s of shift, and a p electron −0.4."]}, "run_times": {"this_property": ["r²SCAN single point with electric field gradients (12 atoms, 800 k-points): 18 s on 16 vCPUs (AMD EPYC).", "r²SCAN single point with electric field gradients (12 atoms, 360 k-points): 2.0 min on 4 vCPUs (Intel Xeon).", "r²SCAN single point (12 atoms, 400 k-points): 14 s on 16 vCPUs (AMD EPYC).", "Together these used 16 vCPU-minutes."]}}